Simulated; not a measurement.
{"formula": "Mg7Ga5", "space_group": "C2/m", "property": "electric field gradients and quadrupole couplings", "method": {"name": "r²SCAN", "program": "dft", "known_error": "In our tests on 74 crystals, 83 quadrupole couplings of various elements lay typically 10% from the measured ones, and within 25% four times in five, though small ones can be far off."}, "notes": ["The gradients are for atoms at rest. Vzz is the tensor's principal value of largest size. A coupling is the size of eQVzz/h, for the isotope's tabulated quadrupole moment Q (Stone, IAEA, INDC(NDS)-0833, 2021). A site's number counts its element's sites in the structure's order."], "caution": "Some of these results are doubtful; see the notes after them.", "values": {"sites": {"Mg1": {"Vzz_1e21_V_per_m2": -1.23, "asymmetry": 0.03, "isotope": "25Mg", "quadrupole_coupling_size_MHz": 5.9, "highest_NQR_line_MHz": 1.77}, "Mg2": {"Vzz_1e21_V_per_m2": 0.17, "asymmetry": 0.36, "isotope": "25Mg", "quadrupole_coupling_size_MHz": 0.808, "highest_NQR_line_MHz": 0.236}, "Mg3": {"Vzz_1e21_V_per_m2": -0.13, "asymmetry": 0.23, "isotope": "25Mg", "quadrupole_coupling_size_MHz": 0.611, "highest_NQR_line_MHz": 0.181}, "Mg4": {"Vzz_1e21_V_per_m2": 0.25, "asymmetry": 0.01, "isotope": "25Mg", "quadrupole_coupling_size_MHz": 1.18, "highest_NQR_line_MHz": 0.355}, "Ga1": {"Vzz_1e21_V_per_m2": -2.44, "asymmetry": 0.32, "Vzz_axis": "at 42° to its shortest bond (to Mg)", "isotope": "69Ga", "quadrupole_coupling_size_MHz": 10.1, "highest_NQR_line_MHz": 5.13}, "Ga2": {"Vzz_1e21_V_per_m2": -4.7, "asymmetry": 0.41, "Vzz_axis": "at 30° to its shortest bond (to Mg)", "isotope": "69Ga", "quadrupole_coupling_size_MHz": 19.4, "highest_NQR_line_MHz": 9.98}, "Ga3": {"Vzz_1e21_V_per_m2": 3.84, "asymmetry": 0.75, "Vzz_axis": "along b (towards a neighbouring Ga)", "isotope": "69Ga", "quadrupole_coupling_size_MHz": 15.9, "highest_NQR_line_MHz": 8.66}}}, "structure": {"cell": {"a": 14.954, "b": 3.157, "c": 12.015, "beta": 123.72}, "sites": [["Mg", "2a", 0, 0, 0], ["Mg", "4i", 0.1235, 0, 0.7514], ["Mg", "4i", 0.1757, 0, 0.5323], ["Mg", "4i", 0.4383, 0, 0.7382], ["Ga", "2d", 0, 0.5, 0.5], ["Ga", "4i", 0.2042, 0, 0.2239], ["Ga", "4i", 0.3354, 0, 0.0119]], "relaxed_in": "r²SCAN", "starting_structure": "a calculated one from the Alexandria database"}, "ground_state": {"method": "r²SCAN", "program": "dft", "energy_above_hull_meV_per_atom": 104, "magnetic_order": "none"}, "notes_on_the_results": {"notes": ["At Ga1, a coarser mesh of k-points changes the gradient by 6%.", "At Ga3, a coarser mesh of k-points changes the gradient by 6%.", "By Löwdin's projections, Ga1's p orbital along the axis of Vzz holds 1.08 electrons, and the two across it 1.01 each on average; Ga2's p orbital along the axis of Vzz holds 1.16 electrons, and the two across it 0.88 each on average; Ga3's p orbital along the axis of Vzz holds 0.68 electrons, and the two across it 0.91 each on average. These counts move charge from anions to cations, so they compare only between sites with like neighbours, and to about 0.03 electron. In our tests such counts followed large changes of a gradient, but not always those of about 10%.", "At Mg1, Mg2, Mg3 and Mg4, a coarser mesh of k-points may change the gradient by up to a quarter, or by 0.04 × 10²¹ V/m² where it is small."]}, "run_times": {"this_property": ["r²SCAN single point with electric field gradients, 2 runs (12 atoms): 11 s (400 k-points) and 22 s (900 k-points) on 16 vCPUs (AMD EPYC).", "r²SCAN single point (12 atoms, 400 k-points): 17 s on 16 vCPUs (AMD EPYC).", "Together these used 13 vCPU-minutes."]}}